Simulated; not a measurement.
{"material": "amorphous Ni₇₄B₂₀Si₆", "nominal_atomic_percent": {"B": 20.0, "Ni": 74.0, "Si": 6.0}, "how_its_cells_were_made": "The learned potential PET-MAD-S 1.6 cooled 6 melts of about 100 atoms (starting temperature 2200 to 2500 K) at 61 to 69 K/ps, with its pressure corrected to DFT's, to 45% of their starting temperature, and then to 300 K in a few ps. VASP, in r²SCAN at one k-point, with collinear spin from a ferromagnetic start, then relaxed each glass's atoms and volume at 0 K. So fast a quench leaves more disorder than a real glass has, and the composition may really crystallise or unmix.", "cell": "Number 1 of 6. One cell's values scatter about the glass's.", "atoms_in_the_cell": {"B": 20, "Ni": 74, "Si": 6}, "structure": {"method": "A learned potential's quench, relaxed in r²SCAN by VASP.", "cubic_cell_side_angstrom": 9.869, "positions_angstrom": {"B": [[8.71, 2.15, 3.69], [1.06, 3.77, 6.09], [1.06, 9.76, 5.83], [7.01, 6.48, 7.17], [0.57, 9.34, 8.81], [5.64, 2.08, 1.91], [8.37, 5.41, 4.39], [4.87, 3.73, 7.36], [6.07, 9.34, 3.47], [9.27, 8.88, 2.19], [8.71, 4.16, 8.75], [5.64, 2.36, 4.82], [4.13, 6.39, 9.15], [4.0, 9.2, 6.21], [0.98, 1.65, 1.07], [7.63, 9.38, 6.0], [0.64, 6.79, 9.37], [2.7, 2.73, 2.49], [2.84, 6.25, 6.51], [7.35, 3.15, 9.49]], "Ni": [[6.87, 1.44, 0.54], [6.71, 4.54, 8.13], [3.52, 4.45, 2.26], [6.86, 5.51, 2.94], [2.18, 5.87, 8.43], [4.99, 0.14, 1.77], [8.6, 4.24, 6.56], [8.19, 1.48, 5.59], [9.13, 5.06, 2.52], [5.43, 2.32, 8.64], [1.95, 3.36, 0.43], [2.21, 9.75, 7.52], [5.71, 0.32, 5.38], [2.2, 0.87, 2.56], [9.84, 3.86, 4.54], [8.6, 6.57, 5.94], [4.75, 5.72, 7.3], [5.11, 5.85, 1.01], [4.35, 7.15, 5.36], [4.02, 9.09, 3.87], [8.91, 6.03, 8.28], [0.69, 3.79, 8.12], [0.76, 7.2, 1.72], [2.85, 4.07, 6.94], [9.27, 2.84, 0.34], [4.0, 4.32, 9.22], [0.79, 9.54, 0.95], [6.69, 1.4, 3.37], [4.55, 0.13, 8.11], [6.45, 2.78, 6.52], [9.5, 8.55, 5.39], [8.05, 8.25, 7.69], [8.88, 7.79, 0.19], [4.48, 8.2, 0.12], [9.52, 0.26, 7.17], [9.06, 1.05, 2.04], [0.36, 5.12, 0.37], [2.08, 8.1, 9.47], [4.61, 4.01, 5.32], [7.8, 5.04, 0.49], [2.31, 2.92, 4.49], [8.48, 2.32, 7.99], [0.51, 6.47, 4.2], [5.85, 3.68, 0.76], [3.55, 7.76, 7.64], [7.3, 9.17, 1.71], [6.5, 5.52, 5.49], [2.6, 5.26, 4.77], [6.94, 0.59, 7.58], [4.11, 1.91, 6.43], [8.46, 7.35, 3.09], [2.89, 6.96, 3.18], [8.2, 9.63, 3.89], [5.54, 3.62, 3.17], [8.65, 0.23, 9.46], [2.74, 6.15, 0.81], [0.45, 1.19, 4.36], [3.96, 2.28, 1.01], [2.97, 0.41, 0.07], [6.26, 6.87, 8.96], [4.22, 1.71, 3.58], [5.81, 8.28, 6.96], [5.39, 7.63, 2.64], [2.71, 0.53, 5.14], [0.64, 2.95, 2.5], [1.06, 8.84, 3.46], [6.77, 7.92, 4.79], [0.61, 7.79, 7.57], [1.38, 1.96, 6.61], [2.1, 7.97, 5.57], [0.89, 5.66, 6.42], [7.77, 3.15, 2.13], [0.91, 1.44, 8.99], [7.48, 3.54, 4.5]], "Si": [[6.46, 9.18, 9.37], [4.76, 5.71, 3.73], [1.46, 5.14, 2.59], [3.03, 2.2, 8.46], [7.04, 7.0, 1.23], [2.91, 8.65, 1.77]]}}, "density": {"method": "The volume that VASP's r²SCAN gave after the learned potential's quench.", "known_error": "Against 31 measured amorphous metals it was 3% high on average, and its root-mean-square error in a change was 9%.", "g_per_cm3": 8.17}}